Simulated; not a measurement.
{"formula": "Ca2AlGeP", "space_group": "P2_1/m", "property": "band gap", "method": {"name": "HSE06, without phonons or spin–orbit coupling, but for the values that name the coupling", "program": "dft"}, "notes": ["The change that spin–orbit coupling makes to the gap is from HSE06 made self-consistent with it."], "values": {"band_gap_eV": 0.44, "gap_type": "direct", "valence_top_at": "Γ", "conduction_bottom_at": "Γ", "least_direct_gap_eV": 0.44, "band_gap_with_spin_orbit_eV": 0.43, "least_direct_gap_with_spin_orbit_eV": 0.43}, "structure": {"cell": {"a": 6.63, "b": 4.219, "c": 8.521, "beta": 94.52}, "sites": [["Ca", "2e", 0.1444, 0.25, 0.3533], ["Ca", "2e", 0.2387, 0.25, 0.915], ["Al", "2e", 0.5215, 0.25, 0.636], ["Ge", "2e", 0.699, 0.25, 0.3742], ["P", "2e", 0.7692, 0.25, 0.8594]], "relaxed_in": "r²SCAN", "starting_structure": "a calculated one from the Alexandria database"}, "ground_state": {"method": "r²SCAN", "program": "dft", "energy_above_hull_meV_per_atom": 36, "band_gap_eV": 0.27, "magnetic_order": "none"}, "notes_on_the_results": {"on_the_method": {"known_error": "In our tests on 27 semiconductors to which it gave under 1 eV, HSE06 missed the measured gap by 0.2 eV on average."}}, "run_times": {"this_property": ["HSE06 single point with band energies, 4 runs (10 atoms): from 12 s (30 k-points, bands at 3 k-points) to 36 s (72 k-points, bands at 5 k-points) on 16 vCPUs (AMD EPYC), summing to 86 s.", "r²SCAN+SOC single point with band energies (10 atoms, 48 k-points, with a search for the band edges over many further k-points): 10 s on 16 vCPUs (AMD EPYC).", "HSE06+SOC single point (10 atoms, 30 k-points): 65 s on 16 vCPUs (AMD EPYC).", "HSE06+SOC single point with band energies (10 atoms, 30 k-points, bands at 7 k-points): 2.2 min on 16 vCPUs (AMD EPYC).", "Together these used 78 vCPU-minutes."]}}